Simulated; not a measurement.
{"formula": "Ca2AlGe3", "space_group": "Pnma", "property": "electric field gradients and quadrupole couplings", "method": {"name": "r²SCAN", "program": "dft", "known_error": "In our tests on 74 crystals, 83 quadrupole couplings of various elements lay typically 10% from the measured ones, and within 25% four times in five, though small ones can be far off."}, "notes": ["The gradients are for atoms at rest. Vzz is the tensor's principal value of largest size. A coupling is the size of eQVzz/h, for the isotope's tabulated quadrupole moment Q (Stone, IAEA, INDC(NDS)-0833, 2021). A site's number counts its element's sites in the structure's order."], "caution": "Some of these results are doubtful; see the notes after them.", "values": {"sites": {"Ca1": {"Vzz_1e21_V_per_m2": -0.78, "asymmetry": 0.79, "isotope": "43Ca", "quadrupole_coupling_size_MHz": 0.765, "highest_NQR_line_MHz": 0.153}, "Ca2": {"Vzz_1e21_V_per_m2": 1.14, "asymmetry": 0.8, "isotope": "43Ca", "quadrupole_coupling_size_MHz": 1.12, "highest_NQR_line_MHz": 0.224}, "Al": {"Vzz_1e21_V_per_m2": 1.31, "asymmetry": 0.08, "Vzz_axis": "at 75° to its shortest bond (to Ge)", "isotope": "27Al", "quadrupole_coupling_size_MHz": 4.63, "highest_NQR_line_MHz": 1.39}, "Ge1": {"Vzz_1e21_V_per_m2": 4.44, "asymmetry": 0.26, "isotope": "73Ge", "quadrupole_coupling_size_MHz": 21.0, "highest_NQR_line_MHz": 3.49}, "Ge2": {"Vzz_1e21_V_per_m2": 2.77, "asymmetry": 0.31, "isotope": "73Ge", "quadrupole_coupling_size_MHz": 13.1, "highest_NQR_line_MHz": 2.17}, "Ge3": {"Vzz_1e21_V_per_m2": 7.37, "asymmetry": 0.73, "isotope": "73Ge", "quadrupole_coupling_size_MHz": 34.9, "highest_NQR_line_MHz": 5.56}}}, "structure": {"cell": {"a": 7.037, "b": 4.204, "c": 18.535}, "sites": [["Ca", "4c", 0.1551, 0.25, 0.079], ["Ca", "4c", 0.2084, 0.25, 0.3022], ["Al", "4c", 0.4637, 0.25, 0.9411], ["Ge", "4c", 0.1156, 0.25, 0.6873], ["Ge", "4c", 0.2364, 0.25, 0.4653], ["Ge", "4c", 0.4684, 0.25, 0.6912]], "relaxed_in": "r²SCAN", "starting_structure": "a calculated one from the Alexandria database"}, "ground_state": {"method": "r²SCAN", "program": "dft", "energy_above_hull_meV_per_atom": 21, "magnetic_order": "none"}, "notes_on_the_results": {"notes": ["Among the atoms of Al, Vzz lies along 2 different directions.", "By Löwdin's projections, Al's p orbital along the axis of Vzz holds 0.64 electrons, and the two across it 0.68 each on average. These counts move charge from anions to cations, so they compare only between sites with like neighbours, and to about 0.03 electron. In our tests an imbalance of under 0.2 electron followed the gradient poorly.", "At Ca1, Ca2, Ge1, Ge2 and Ge3, a coarser mesh of k-points may change the gradient by up to a quarter, or by 0.04 × 10²¹ V/m² where it is small.", "Where the asymmetry is near 1, Vzz's sign and axis say little."]}, "run_times": {"this_property": ["r²SCAN single point with electric field gradients, 2 runs (24 atoms): 12 s (160 k-points) and 63 s (378 k-points) on 16 vCPUs.", "r²SCAN single point (24 atoms, 160 k-points): 32 s on 16 vCPUs (AMD EPYC).", "Together these used 29 vCPU-minutes."]}}